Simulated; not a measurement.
{"title": "A matched pair for the selective deposition of Mo: Mo(CO)₆, with tBuCOOH as the inhibitor, on Mo(110) and on Si₃N₄", "precursor": "Mo(CO)₆ [hexacarbonylmolybdenum]", "inhibitor": "tBuCOOH [pivalic acid]", "co-reactant": "H₂ [hydrogen]", "series": ["Selective deposition: Mo(CO)₆ [hexacarbonylmolybdenum], after each inhibitor, on two surfaces. The first is bare Mo(110), and the second is amorphous Si₃N₄ with 4.3 NH₂ and 4.3 NH per nm²"], "method": "Plane-wave PAW DFT, on periodic slabs. Learned potentials quenched any glass and proposed the poses and paths, and r²SCAN+rVV10 refined the lowest, so it gives the structures, bond lengths and charges. The other functionals' energies are single points on those structures, with hybrids only where the slab has a gap. A lower pose or path may exist, and only a few sorts of first reaction were searched. On a layer those were up to three sorts at what is left of the surface, and one attack on the inhibitor.", "known_errors": "Such calculations failed our test of whether they predict a measured selectivity. A kinetic rule, which we fixed beforehand, turned their energies into a call of growth on one surface, on the other, or with no selectivity. It was right for 22 of 50 published cases (44%), where always saying “no selectivity” is right for 25. Of the 25 selective cases it got 6 and had 3 backwards, and it called 9 of the other 25 selective. Where all the functionals agreed it was right for 19 of 38. On 24 further cases it got 11, as does that same guess. This tests the slabs, the energies and that rule together, and says nothing of any one energy's accuracy. The simpler comparisons of rates that are given here weren't tested themselves, and neither they nor the methods' agreement should be read as a forecast of whether or where a film grows. Each surface is one small, ideal patch, which is taken to stay as it is. A rate is that of the most reactive site that was found, however scarce, so a face with few such sites can seem as reactive as one with many. Steps, grain boundaries, dirt, later reactions, the precursor's decomposition in the gas and the growth of nuclei are left out, so a ratio of first steps' rates isn't a film's selectivity. This method's transition states missed our check against measurements: r²SCAN+rVV10 put 18 of 19, mostly of small molecules on silicon and metals, lower against the gas than experiments do, and was off by 0.38 eV on average (76% of their mean size, or 3.7 decades in a rate at 250 °C), and rev-vdW-DF2 by 0.30 eV (59%). A second check judged r²SCAN+rVV10's mean errors by pass marks that we fixed beforehand. Its measurements are mostly of small molecules, and its desorptions mostly of weakly bound ones, near 200 K. The 55 free-energy barriers to desorption from metals were 22% off, mostly too high, which passes, but is no better than guessing one value for all (rev-vdW-DF2 was 30% off, mostly too low, and misses). Without Au and Ag r²SCAN+rVV10's error is 32%, which would miss. The 31 on bare oxides and graphite were 18% off, which passes (rev-vdW-DF2 was 29% off, and misses). The 20 prefactors of desorption were 1.5 decades off, mostly too high, which only just passes, but is no better than guessing one value for all. The 16 free-energy barriers to a first reaction on metals were 26% off, mostly too low, which misses (rev-vdW-DF2 was 26% off, mostly too low, and misses). The 14 free-energy barriers to a layer's decomposition on metals were 51% off, mostly too high, which misses, and is no better than guessing one value for all (rev-vdW-DF2 was 50% off, and misses). The worst was four times too high, in a perfect layer that left its fragments no free site, and 3 more layers gave no value. The 10 chances that a precursor reacts at a collision were 4.2 decades off, too high in 8, which misses, and is no better than guessing one value for all (rev-vdW-DF2 was 4.0 decades off, too high in 8, and misses). About half of those references are our estimates from the dose that saturates a face, whereas the calculation is for its best site. The 12 chances that H₂ or CH₄ reacts at a collision with a metal were 1.6 decades off, too high in 12, which passes (rev-vdW-DF2 was 1.0 decades off, too high in 10, and passes). The 43 full layers' densities were 27% off, which misses. On metals the outcome was right for 42 of 43 molecules that react on heating, and 18 of 27 that leave whole, which misses. Another 5 of its slowest cases hadn't ended. No rate was checked for a precursor of Mo, Ru or Hf, on a native oxide, or for any precursor on a layer. The Si₃N₄ slab isn't in its lowest form. The values here count from the slab as it was prepared, unless they say otherwise.", "definitions": "Energies are electronic ones, in eV, with no zero-point term. A binding energy, a top and a reaction energy count from the surface and the molecule apart, and are negative where they lie lower. A reaction's top is its highest saddle, or what stands in for one, and its products may lie higher still. Its barrier is that top above the whole molecule's bound state, as it's given. No barrier was searched between that state and the gas or a path's start, so the desorption barrier is taken as the binding's size. A reaction's values are those of the site where its path was followed, and its product may lie lower at another. A table of the fastest reaction's rates takes each method's own fastest at each temperature. But on a layer each reaction's way in from the gas was followed too, and gives the top where it's the harder step. A layer's loss counts from the intact layer, with any co-reactant apart. It's that of one of the better-held molecules, so a weaker one may go sooner, and the last ones later. A method that has no value for it is given r²SCAN+rVV10's in the fates. Those and the uptakes are a freshly dosed layer's, before any co-reactant. A star marks what is bound to the surface, and ·H a molecule or ligand that has taken up a hydrogen.", "rates": {"about": "Rates are by transition-state theory, from each named method's energies on r²SCAN+rVV10's structures, with a value for each temperature. The spread is the range of the methods' logarithms. rev-vdW-DF2 and optB88-vdW are close kin, so their agreement shows little. Gases are ideal, with their translation, rigid rotation, symmetry number and spin. Calculated vibrations are r²SCAN+rVV10's harmonic ones, of the whole molecule and of the surface's light atoms that it engages. A small imaginary one counts as real, and any under 50 cm⁻¹ is raised to that. Estimated vibrations come from a rule of ours, which turns a gas's rigid motions into soft vibrations and is fitted to calculated ones, so their prefactors are only typical ones. On 919 calculated states, most of them outside that fit, it misses the free energy's thermal part by 12% on average (about 13-fold in a rate at 280 °C), and by far more with bulky ligands, so it's shifted to match a like calculated state where there is one. For a bulky precursor that is bonded or reacting on an insulator's layer, that shift instead comes from fits of ours to how tightly its structure is held, made on about 4,000 calculated states. With each face left out in turn, they miss those states' thermal part by 5% on average (about threefold in a rate at 250 °C). They're less sure in the most crowded states, and at a top that is no saddle. On a conductor's layer the same fits are used, and are less sure, since they were made on insulators. They're corrected there by half of their mean miss on the clean face, for that precursor or else for others. Every site is taken to cover 0.2 nm², to match the calculated one, to ignore its neighbours and to trap each molecule that strikes it while it's empty. Desorption follows from that by detailed balance. “At once” marks a constant over kT/h, about 10¹³ s⁻¹, where this theory fails and no spread is given. A reaction's rate is how fast an unreacted site is converted for good, if that were its only reaction. A product can fall back until its by-product leaves, or until a further step uses it up, which is assumed to take a second. Only the time that a site spends unreacted is counted, so a rate can exceed that step's. A layer's group that leaves as a molecule counts as lost only once it's in the gas. An H atom that splits off an arriving molecule on a metal is assumed not to return. The rate includes the wait for a molecule, so it can't exceed the collisions, and methods that all reach that limit may still differ on the barrier. Tunnelling, other conformers and a weakly bound molecule's free gliding are left out, so the spread isn't the whole error. These are single steps on an ideal face, and not rates of growth.", "celsius": [150, 250, 350], "pressures_Pa": {"precursor": 10, "inhibitor": 100, "co-reactant": 100}}, "surfaces": {"Mo(110)": {"is": "bare Mo(110)", "work_function_eV": {"r²SCAN+rVV10": 4.74}}, "Si₃N₄": {"is": "amorphous Si₃N₄ with 4.3 NH₂ and 4.3 NH per nm²", "note": "This is one patch of 1.2 nm² of one glass, whose sites differ from each other and from other patches'. Its top has tetrahedra that share an edge, which may be unusually reactive.", "slab's_band_edges_from_the_vacuum_eV": {"r²SCAN+rVV10": {"highest_filled": -4.53, "lowest_empty": -0.76}, "HSE06-D3(BJ)": {"highest_filled": -5.15, "lowest_empty": -0.75}}}}, "precursor_on_the_clean_surfaces": {"Mo(110)": {"cell": "1.12 nm², 64 atoms before the gas, 3×3 k-points and 540 eV", "doubts": ["Some of these results are doubtful; see the notes after them."], "whole_molecule": {"held_by": "9 bonds between its C and the face's Mo, 4 bonds between its Mo and the face's Mo and 5 bonds between its O and the face's Mo", "shortest_distances_Å": {"its C to the face's Mo": 2.02, "its Mo to the face's Mo": 2.69, "its O to the face's Mo": 2.12}, "its_most_stretched_bond": "Mo–C, by 22%", "bader_charge_of_the_bound_molecule_e": -3.18, "binding_energy_eV": {"r²SCAN+rVV10": -5.35, "rev-vdW-DF2": -4.77, "optB88-vdW": -4.51, "spread": "0.84 eV (16%)"}, "vibrations": "calculated", "desorption": {"log10_prefactor_per_second_at_250_C": 20.0, "log10_rate_constant_per_second": {"r²SCAN+rVV10": [-44.3, -32.0, -23.7], "rev-vdW-DF2": [-37.4, -26.4, -19.0], "optB88-vdW": [-34.3, -23.9, -16.9], "spread": [10.0, 8.1, 6.8]}}}, "fastest_reaction_by_r²SCAN+rVV10_at_250_C": {"equation": "Mo(CO)₆ → Mo(CO)₅* + CO*", "doubts": ["Some of these results are doubtful; see the notes after them."], "sort": "scission of its Mo–CO bond", "lengths_at_its_top_Å": {"Mo–C, parting": 2.7}, "bader_charge_of_the_gas's_atoms_at_its_end_e": -3.06, "reaction_energy_eV": {"r²SCAN+rVV10": -5.92, "rev-vdW-DF2": -5.3, "optB88-vdW": -5.03, "spread": "0.89 eV (15%)"}, "vibrations": "calculated", "log10_prefactor_per_second_at_250_C": 12.5, "notes_on_the_results": {"doubts": ["One of its bonds parts where no saddle was located, so its saddle is that of another stage.", "Its reaction energy is that of a lower form of the product, to which no way was calculated."]}}, "notes_on_the_results": {"doubts": ["The bound molecule has a bond far longer than in the gas (Mo–C, by 22%), so it's only loosely called whole."]}}, "Si₃N₄": {"whole_molecule": {"held_by": "1 hydrogen bond between its O and the face's H", "shortest_distances_Å": {"its O to the face's H": 2.25}, "bader_charge_of_the_bound_molecule_e": -0.04, "binding_energy_eV": {"r²SCAN+rVV10": -0.55, "rev-vdW-DF2": -0.41, "optB88-vdW": -0.62, "HSE06-D3(BJ)": -0.67, "ωB97M-V": -0.6, "spread": "0.26 eV (47%)"}, "vibrations": "calculated", "desorption": {"log10_prefactor_per_second_at_250_C": 16.8, "log10_rate_constant_per_second": {"r²SCAN+rVV10": [11.6, 12.6, "at once"], "rev-vdW-DF2": ["at once", "at once", "at once"], "optB88-vdW": [10.7, 11.9, 12.7], "HSE06-D3(BJ)": [10.1, 11.4, 12.3], "ωB97M-V": [10.9, 12.1, 12.8]}}}, "fastest_reaction_by_r²SCAN+rVV10_at_250_C": {"equation": "Mo(CO)₆ → Mo(CO)₅* + CO", "sort": "loss of its CO to the gas", "lengths_at_its_top_Å": {"Mo–C, parting": 2.66, "Mo–N, forming": 2.89}, "reaction_energy_with_the_by_product_in_the_gas_eV": {"r²SCAN+rVV10": -0.04, "rev-vdW-DF2": 0.04, "optB88-vdW": -0.15, "HSE06-D3(BJ)": -0.2, "ωB97M-V": -0.19, "spread": "0.24 eV"}, "desorption_barrier_of_the_by_product_eV": {"r²SCAN+rVV10": 0.32, "rev-vdW-DF2": 0.29, "optB88-vdW": 0.37, "HSE06-D3(BJ)": 0.35, "ωB97M-V": 0.32, "spread": "0.08 eV (25%)"}, "vibrations": "calculated", "log10_prefactor_per_second_at_250_C": 12.6}, "other_reactions": [{"equation": "Mo(CO)₆ → MoC₆O₆(NH₂)*, with what it took from the face in brackets", "doubts": ["Some of these results are doubtful; see the notes after them."], "r²SCAN+rVV10": {"reaction_energy_eV": -0.6}, "notes_on_the_results": {"doubts": ["Its reaction energy is that of a lower form of the product, to which no way was calculated."]}}]}}, "inhibitor_on_the_clean_surfaces": {"Mo(110)": {"cell": "1.12 nm², 64 atoms before the gas, 3×3 k-points and 540 eV", "whole_molecule": {"held_by": "1 bond between its C and the face's Mo and 4 bonds between its O and the face's Mo", "shortest_distances_Å": {"its C to the face's Mo": 2.17, "its O to the face's Mo": 2.15}, "its_most_stretched_bond": "C–O, by 20%", "bader_charge_of_the_bound_molecule_e": -1.04, "binding_energy_eV": {"r²SCAN+rVV10": -2.17, "rev-vdW-DF2": -1.87, "optB88-vdW": -1.94, "spread": "0.30 eV (14%)"}, "vibrations": "calculated", "desorption": {"log10_prefactor_per_second_at_250_C": 18.6, "log10_rate_constant_per_second": {"r²SCAN+rVV10": [-7.0, -2.1, 1.2], "rev-vdW-DF2": [-3.5, 0.8, 3.6], "optB88-vdW": [-4.3, 0.1, 3.1], "spread": [3.5, 2.9, 2.4]}}}, "fastest_reaction_by_r²SCAN+rVV10_at_250_C": {"equation": "tBuCOOH → C₅H₉O* + O* + H*, in which further bonds part too", "sort": "scission of its O–H bond", "lengths_at_its_top_Å": {"O–H, parting": 1.26}, "bader_charge_of_the_gas's_atoms_at_its_end_e": -2.74, "vibrations": "calculated", "log10_prefactor_per_second_at_250_C": 13.0, "notes_on_the_results": {"doubts": ["Bonds other than its own changed too, and the energies include that."]}}, "other_reactions": [{"equation": "tBuCOOH → C₅H₉O₂* + H*, by C–H scission", "doubts": ["Some of these results are doubtful; see the notes after them."], "notes_on_the_results": {"doubts": ["Its reaction energy is that of a lower form of the product, to which no way was calculated."]}}]}, "Si₃N₄": {"whole_molecule": {"held_by": "1 hydrogen bond between its H and the face's N and 2 hydrogen bonds between its O and the face's H", "shortest_distances_Å": {"its H to the face's N": 1.59, "its O to the face's H": 1.98}, "its_most_stretched_bond": "O–H, by 8%", "bader_charge_of_the_bound_molecule_e": -0.09, "binding_energy_eV": {"r²SCAN+rVV10": -1.08, "rev-vdW-DF2": -0.99, "optB88-vdW": -1.14, "HSE06-D3(BJ)": -1.09, "ωB97M-V": -1.02, "spread": "0.15 eV (14%)"}, "vibrations": "calculated", "desorption": {"log10_prefactor_per_second_at_250_C": 17.9, "log10_rate_constant_per_second": {"r²SCAN+rVV10": [5.8, 8.1, 9.7], "rev-vdW-DF2": [6.8, 8.9, 10.4], "optB88-vdW": [5.1, 7.5, 9.2], "HSE06-D3(BJ)": [5.6, 8.0, 9.6], "ωB97M-V": [6.5, 8.7, 10.1], "spread": [1.7, 1.4, 1.2]}}}, "fastest_reaction_by_r²SCAN+rVV10_at_250_C": {"equation": "NH₂* + tBuCOOH → O₂CtBu* + NH₃", "sort": "condensation of its O–H with the face's N–H group", "lengths_at_its_top_Å": {"O–H, parting": 2.84, "H–N, forming": 1.02, "Si–O, forming": 1.76}, "reaction_energy_with_the_by_product_in_the_gas_eV": {"r²SCAN+rVV10": -0.66, "rev-vdW-DF2": -0.59, "optB88-vdW": -0.74, "HSE06-D3(BJ)": -0.66, "ωB97M-V": -0.71, "spread": "0.15 eV (23%)"}, "the_same_with_the_product_settled_to_a_lower_form_which_the_rates_do_not_use_eV": {"r²SCAN+rVV10": -0.81, "rev-vdW-DF2": -0.72, "optB88-vdW": -0.88, "HSE06-D3(BJ)": -0.81, "ωB97M-V": -0.85, "spread": "0.16 eV (20%)"}, "desorption_barrier_of_the_by_product_eV": {"r²SCAN+rVV10": 0.42, "rev-vdW-DF2": 0.35, "optB88-vdW": 0.4, "HSE06-D3(BJ)": 0.42, "ωB97M-V": 0.41, "spread": "0.07 eV (17%)"}, "vibrations": "calculated", "log10_prefactor_per_second_at_250_C": 13.1}, "other_reactions": [{"equation": "tBuCOOH → O₂CtBu* + H*, by O–H scission, opening one of the face's Si–N bonds", "notes_on_the_results": {"doubts": ["At 250 °C its product mostly falls back."]}}]}}, "inhibitor_layers": {"Mo(110)": {"form": "a layer of C₅H₉O and O from tBuCOOH, held by C–Mo and O–Mo bonds (tBuCOOH → C₅H₉O* + O* + ½ H₂)", "doubts": ["Some of these results are doubtful; see the notes after them."], "molecules_in_the_cell": 4, "molecules_per_nm2": 2.6, "height_Å": 5.0, "bonds_to_the_face_of_its_largest_fragment": {"C–Mo": {"for_each_molecule": 2.8, "mean_Å": 2.29}, "O–Mo": {"for_each_molecule": 2.8, "mean_Å": 2.19}}, "share_of_the_face_hidden_from_above": 0.9, "widest_opening_from_above_Å": 1.4, "widest_opening_with_one_missing_Å": 4.5, "energy_of_adding_the_first_eV": {"r²SCAN+rVV10": -4.26, "rev-vdW-DF2": -3.93, "optB88-vdW": -4.0, "spread": "0.33 eV (8%)"}, "loss_by_heat": {"equation": "C₅H₉O* → C₄H₉* + CO*", "doubts": ["An acid's layer on a metal may also decompose by C–O or C–H scission, which wasn't searched, and so may go far sooner than this.", "Some of these results are doubtful; see the notes after them."], "reaction_energy_eV": {"r²SCAN+rVV10": 1.73, "rev-vdW-DF2": 1.69, "optB88-vdW": 1.71, "spread": "0.04 eV (2%)"}, "vibrations": "calculated and estimated", "log10_rate_of_crossing_its_top_per_molecule_per_second": {"r²SCAN+rVV10": [-6.8, -3.0, -0.4], "rev-vdW-DF2": [-6.1, -2.4, 0.1], "optB88-vdW": [-6.6, -2.8, -0.2], "spread": [0.7, 0.6, 0.5]}, "notes_on_the_results": {"doubts": ["By r²SCAN+rVV10 at 250 °C its product mostly falls back, so its rate of crossing is an upper limit on its decomposing by this path.", "In C₅H₉O* → C₄H₉* + CO* nothing was followed to the gas. Its products lie where the path ended, which may be far above their lowest places. So the molecule may decompose nearly as fast as it crosses that top."]}}, "loss_by_H₂": {"equation": "C₅H₉O* + H₂ → C₅H₁₀O + H*", "doubts": ["Some of these results are doubtful; see the notes after them."], "note": "Its top isn't given, as no sound one was located.", "reaction_energy_with_the_by_product_in_the_gas_eV": {"r²SCAN+rVV10": 1.87, "rev-vdW-DF2": 1.7, "optB88-vdW": 1.82, "spread": "0.17 eV (9%)"}, "the_same_with_the_product_settled_to_a_lower_form_which_the_rates_do_not_use_eV": {"r²SCAN+rVV10": 1.71, "rev-vdW-DF2": 1.55, "optB88-vdW": 1.67, "spread": "0.16 eV (9%)"}, "vibrations": "calculated", "notes_on_the_results": {"doubts": ["One of its bonds parts where no saddle was located, so its saddle is that of another stage.", "The layer is crowded, in that its weakest molecule gains 0.5 eV less than a lone one in r²SCAN+rVV10. Any one molecule's loss can relieve that, so a fast loss may only thin the layer."]}}, "notes_on_the_results": {"doubts": ["A lone molecule's first product reacted further as DFT relaxed it, and the layer is of what it became. In a crowded layer that might not happen."]}}, "Si₃N₄": {"form": "a layer of C₅H₉O₂ from tBuCOOH, held by O–Si bonds, in place of some of the face's NH₂ (tBuCOOH + NH₂* → C₅H₉O₂* + NH₃)", "molecules_in_the_cell": 4, "molecules_per_nm2": 3.4, "height_Å": 4.2, "bonds_to_the_face": {"O–Si": {"for_each_molecule": 1.0, "mean_Å": 1.69}}, "hydrogen_bonds": {"the face's N–H to its O": {"for_each_molecule": 0.5, "mean_Å": 2.23}}, "share_of_the_face_hidden_from_above": 0.94, "widest_opening_from_above_Å": 0.9, "widest_opening_with_one_missing_Å": 4.2, "face's_protons_left_in_the_cell": {"N–H": 7}, "energy_of_adding_the_first_eV": {"r²SCAN+rVV10": -0.86, "rev-vdW-DF2": -0.8, "optB88-vdW": -0.97, "HSE06-D3(BJ)": -0.87, "ωB97M-V": -0.93, "spread": "0.17 eV (20%)"}, "loss_by_heat": {"equation": "C₅H₉O₂* + H* → tBuCOOH", "doubts": ["Some of these results are doubtful; see the notes after them."], "reaction_energy_with_the_by_product_in_the_gas_eV": {"r²SCAN+rVV10": 3.91, "rev-vdW-DF2": 3.59, "optB88-vdW": 3.92, "HSE06-D3(BJ)": 3.92, "ωB97M-V": 4.08, "spread": "0.49 eV (13%)"}, "vibrations": "calculated", "log10_rate_per_molecule_per_second": {"r²SCAN+rVV10": [-26.4, -17.7, -12.0], "rev-vdW-DF2": [-22.6, -14.9, -10.0], "optB88-vdW": [-26.6, -17.9, -12.0], "HSE06-D3(BJ)": [-26.6, -17.9, -12.2], "ωB97M-V": [-28.5, -19.4, -13.2], "spread": [5.9, 4.5, 3.2]}, "notes_on_the_results": {"doubts": ["One of its bonds parts where no saddle was located, so its saddle is that of another stage.", "The layer is crowded, in that its weakest molecule gains 0.5 eV less than a lone one in r²SCAN+rVV10. Any one molecule's loss can relieve that, so a fast loss may only thin the layer."]}}, "loss_by_H₂": {"equation": "C₅H₉O₂* + H₂ → tBuCOOH + H*", "doubts": ["Some of these results are doubtful; see the notes after them."], "reaction_energy_with_the_by_product_in_the_gas_eV": {"r²SCAN+rVV10": 1.18, "rev-vdW-DF2": 1.03, "optB88-vdW": 1.32, "HSE06-D3(BJ)": 1.04, "ωB97M-V": 1.27, "spread": "0.29 eV (25%)"}, "vibrations": "calculated", "notes_on_the_results": {"doubts": ["This is of H₂'s binding. No bound state of the whole molecule was found.", "The layer is crowded, in that its weakest molecule gains 0.5 eV less than a lone one in r²SCAN+rVV10. Any one molecule's loss can relieve that, so a fast loss may only thin the layer."]}}}}, "precursor_on_a_full_layer": {"Mo(110)": {"cell": "1.54 nm², with 152 atoms in the slab and its layer, 2×2 k-points and a cutoff of 540 eV", "whole_molecule": {"held_by": "no bond or hydrogen bond, going by distances", "shortest_distances_Å": {"its O to an inhibitor's H": 2.51}, "height_of_its_Mo_above_the_undisturbed_layer's_highest_heavy_atom_Å": 2.9, "bader_charge_of_the_bound_molecule_e": -0.03, "binding_energy_eV": {"r²SCAN+rVV10": -0.45, "rev-vdW-DF2": -0.31, "optB88-vdW": -0.54, "spread": "0.23 eV (51%)"}, "vibrations": "estimated", "desorption": {"log10_rate_constant_per_second": {"r²SCAN+rVV10": [12.3, "at once", "at once"], "rev-vdW-DF2": ["at once", "at once", "at once"], "optB88-vdW": [11.4, 12.4, 13.0]}}}, "fastest_reaction_by_r²SCAN+rVV10_at_250_C": {"equation": "[O]* + Mo(CO)₆ → [O]Mo(CO)₅* + CO, where the inhibitor's group is in square brackets", "sort": "an attack at a lone pair of the inhibitor's O", "reaction_energy_with_the_by_product_in_the_gas_eV": {"r²SCAN+rVV10": 2.01, "rev-vdW-DF2": 2.34, "optB88-vdW": 2.08, "spread": "0.33 eV (16%)"}, "desorption_barrier_of_the_by_product_eV": {"r²SCAN+rVV10": 1.51, "rev-vdW-DF2": 1.32, "optB88-vdW": 1.24, "spread": "0.27 eV (18%)"}, "vibrations": "estimated", "notes_on_the_results": {"doubts": ["Its energy rises all the way to its products, with no transition state."]}}, "other_reactions": [{"equation": "Mo(CO)₆ → Mo(CO)₅* + CO*", "r²SCAN+rVV10": {"reaction_energy_eV": -0.4}}]}, "Si₃N₄": {"whole_molecule": {"held_by": "no bond or hydrogen bond, going by distances", "shortest_distances_Å": {"its C to an inhibitor's H": 2.69}, "height_of_its_Mo_above_the_undisturbed_layer's_highest_heavy_atom_Å": 2.9, "bader_charge_of_the_bound_molecule_e": -0.02, "binding_energy_eV": {"r²SCAN+rVV10": -0.37, "rev-vdW-DF2": -0.31, "optB88-vdW": -0.5, "HSE06-D3(BJ)": -0.39, "ωB97M-V": -0.42, "spread": "0.19 eV (51%)"}, "vibrations": "estimated", "desorption": {"log10_rate_constant_per_second": {"r²SCAN+rVV10": ["at once", "at once", "at once"], "rev-vdW-DF2": ["at once", "at once", "at once"], "optB88-vdW": [11.8, 12.7, "at once"], "HSE06-D3(BJ)": ["at once", "at once", "at once"], "ωB97M-V": [12.8, "at once", "at once"]}}}}}, "precursor_on_a_layer_with_one_molecule_missing": {"Mo(110)": {"cell": "1.54 nm², with 136 atoms in the slab and its layer, 2×2 k-points and a cutoff of 540 eV", "not_searched": ["No further reaction was searched, since in the learned potential the precursor reacts freely with the face itself."], "whole_molecule": {"held_by": "bonding of its O to the face's Mo", "shortest_distances_Å": {"its O to the face's Mo": 2.22}, "height_of_its_Mo_above_the_undisturbed_layer's_highest_heavy_atom_Å": 1.3, "bader_charge_of_the_bound_molecule_e": -0.15, "binding_energy_eV": {"r²SCAN+rVV10": -0.84, "rev-vdW-DF2": -0.7, "optB88-vdW": -0.94, "spread": "0.24 eV (29%)"}, "vibrations": "estimated", "desorption": {"log10_prefactor_per_second_at_250_C": 16.8, "log10_rate_constant_per_second": {"r²SCAN+rVV10": [7.1, 8.9, 10.2], "rev-vdW-DF2": [8.8, 10.3, 11.4], "optB88-vdW": [5.9, 8.0, 9.4], "spread": [2.9, 2.3, 2.0]}}}, "fastest_reaction_by_r²SCAN+rVV10_at_250_C": {"equation": "Mo(CO)₆ → Mo(CO)₅* + CO*", "sort": "scission of its Mo–CO bond", "lengths_at_its_top_Å": {"Mo–C, parting": 2.62}, "reaction_energy_eV": {"r²SCAN+rVV10": -4.02, "rev-vdW-DF2": -3.42, "optB88-vdW": -3.29, "spread": "0.73 eV (18%)"}, "vibrations": "estimated"}}, "Si₃N₄": {"whole_molecule": {"held_by": "no bond or hydrogen bond, going by distances", "shortest_distances_Å": {"its O to the face's H": 2.38}, "height_of_its_Mo_above_the_undisturbed_layer's_highest_heavy_atom_Å": 0.9, "bader_charge_of_the_bound_molecule_e": -0.03, "binding_energy_eV": {"r²SCAN+rVV10": -0.58, "rev-vdW-DF2": -0.51, "optB88-vdW": -0.81, "HSE06-D3(BJ)": -0.66, "ωB97M-V": -0.66, "spread": "0.30 eV (52%)"}, "vibrations": "estimated", "desorption": {"log10_prefactor_per_second_at_250_C": 16.4, "log10_rate_constant_per_second": {"r²SCAN+rVV10": [10.8, 11.9, 12.6], "rev-vdW-DF2": [11.6, 12.6, "at once"], "optB88-vdW": [8.1, 9.7, 10.8], "HSE06-D3(BJ)": [9.9, 11.2, 12.0], "ωB97M-V": [9.9, 11.1, 12.0], "spread": [3.5, 2.9, null]}}}, "fastest_reaction_by_r²SCAN+rVV10_at_250_C": {"equation": "[C₅H₉O₂]* + Mo(CO)₆ → [C₅H₉O₂]Mo(CO)₅* + CO, where the inhibitor's group is in square brackets", "doubts": ["Its by-product was started where a simple model of dispersion holds it well, so it may bind more strongly elsewhere on the surface."], "sort": "an attack at a lone pair of the inhibitor's O", "lengths_at_its_top_Å": {"Mo–C, parting": 2.97, "Mo–O, forming": 2.69}, "reaction_energy_with_the_by_product_in_the_gas_eV": {"r²SCAN+rVV10": 0.43, "rev-vdW-DF2": 0.56, "optB88-vdW": 0.23, "HSE06-D3(BJ)": 0.37, "ωB97M-V": 0.25, "spread": "0.33 eV (77%)"}, "desorption_barrier_of_the_by_product_eV": {"r²SCAN+rVV10": 0.13, "rev-vdW-DF2": 0.12, "optB88-vdW": 0.18, "HSE06-D3(BJ)": 0.14, "ωB97M-V": 0.14, "spread": "0.06 eV (46%)"}, "vibrations": "calculated and estimated", "log10_prefactor_per_second_at_250_C": 12.6}, "other_reactions": [{"equation": "Mo(CO)₆ → Mo(CO)₅* + CO", "doubts": ["Its by-product was started where a simple model of dispersion holds it well, so it may bind more strongly elsewhere on the surface."], "r²SCAN+rVV10": {"reaction_energy_with_the_by_product_in_the_gas_eV": 0.44}}, {"equation": "Mo(CO)₆ → MoC₆O₆(NH₂)*, with what it took from the face in brackets", "r²SCAN+rVV10": {"reaction_energy_eV": 0.52}, "notes_on_the_results": {"doubts": ["At 250 °C its product mostly falls back."]}}]}}, "comparison": {"about": "These are calculated steps on ideal slabs, and no forecast of whether or where a film grows, even where the methods agree. A rule that we built on such steps called 22 of 50 published cases of selective deposition rightly (44%), where always saying “no selectivity” gets 25. What follows comes from the same states as the rates above. The precursor's uptake is how often an empty site gains it for at least a second. Where the bound molecule stays that long, every collision is assumed to count, less any that a calculated saddle before that state turns back. Otherwise it's the collisions times the chance of its likeliest reaction that leaves its central atom there. It has a range where a product can fall back or carry that atom off, or where the whole molecule, if it ignored its neighbours, would fill most sites but leaves within a second, as the further step that uses that state up takes a second or no time. Where r²SCAN+rVV10 has a by-product leave within that second, its calculated exit is the further step, and gives no range. By our own criterion the inhibitor stays where a lone molecule takes the layer's form within 100 s at 100 Pa, and then can't return to the gas within a second. A form that loses an H to a metal, or an acidic one to a bare metallic nitride's N or a metal's adsorbed O (whose hop to the metal is assumed), stays instead unless it's over 0.2 eV uphill in free energy, with that H adsorbed or gone as H₂ at 0.1 Pa, and always where we lack the H's energy. The layer is then taken to be complete, unless heat removes one of its molecules, or takes one over the top of a scission on a metal (other than a β hydrogen's), within a second, which may only thin it, and the precursor then has no rate. Nor has it where a form that wouldn't last crosses such a top, or loses one of two fragments other than H, sooner than it returns to the gas. Otherwise, where no form stays the surface is taken to be clean, though a few molecules may still break there, and where only another form does, whose layer wasn't calculated, the precursor has no rate. A layer is full by our own cut-off on what a further molecule gains, and a missing molecule's site is as it was before the inhibitor came. Further bonds, cross-links and reactions of a molecule's leftover ligands are left out, and only a few sorts of loss were searched. A form that has given off a by-product is assumed not to return, though on a hydroxylated oxide it might, by taking a neighbouring OH's proton.", "the_inhibitor's_fate": {"Mo(110)": {"note": "These leave out a possible way of decomposing, which wasn't searched.", "r²SCAN+rVV10": ["stays as fragments", "stays as fragments", "stays as fragments"], "rev-vdW-DF2": ["stays as fragments", "stays as fragments", "may decompose"], "optB88-vdW": ["stays as fragments", "stays as fragments", "stays as fragments"]}, "Si₃N₄": {"r²SCAN+rVV10": ["stays", "stays", "stays"], "rev-vdW-DF2": ["stays", "stays", "stays"], "optB88-vdW": ["stays", "stays", "stays"], "HSE06-D3(BJ)": ["stays", "stays", "stays"], "ωB97M-V": ["stays", "stays", "stays"]}}, "log10_of_the_precursor's_uptake_on_Mo(110)_over_that_on_Si₃N₄": {"without the inhibitor": {"r²SCAN+rVV10": [11.8, 10.3, 9.3], "rev-vdW-DF2": [13.2, 11.5, 10.3], "optB88-vdW": [10.4, 9.2, 8.4], "spread": [2.8, 2.3, 1.9]}}, "at_250_C": {"the inhibitor": "By r²SCAN+rVV10, on Mo(110) the inhibitor stays as fragments, and on Si₃N₄ it stays. On Mo(110) heat breaks up a better-held molecule of the layer in very roughly 10^3 s (C₅H₉O* → C₄H₉* + CO*, +1.7 eV), though its fragments lie so high, where its path ended, that they would nearly always rejoin. What that leaves can differ from the calculated gap. On Mo(110) the layer is of what a lone molecule went on to become (tBuCOOH → C₅H₉O* + O* + ½ H₂) after scission of its O–H bond, which might not happen in a crowd. On Mo(110) one more molecule would still lower the free energy, by about 1.3 eV, so a real layer is probably denser, and may block better. On Mo(110) the layer may decompose far sooner than calculated, by a scission that wasn't searched. The film's own surface is like Mo(110), so in this model further doses of the inhibitor would fare on the film as they do there.", "without the inhibitor": "By r²SCAN+rVV10, on Mo(110) the precursor binds by 5.4 eV and stays, and is assumed to be taken up at every collision, which is an upper limit, as any barrier on its way in is left out. On Mo(110) its bound state already has a bond far longer than in the gas, and so is partly reacted. On Si₃N₄ the precursor is taken up by reacting (Mo(CO)₆ → Mo(CO)₅* + CO), at about 10^-6 s⁻¹. Its calculated uptake is at least tenfold faster on Mo(110) by all 3 methods."}}, "run_times": {"about": "Measured hours of all the calculations that this pair draws on, most of which other records share. A card is a GPU.", "programs": ["dft", "dft", "PET-MAD-S 1.6.0", "simple-dftd3 1.7"], "r²SCAN+rVV10": {"core_hours": 1782.7}, "rev-vdW-DF2": {"core_hours": 163.42}, "optB88-vdW": {"core_hours": 207.4}, "HSE06-D3(BJ)": {"core_hours": 23.45, "card_hours": 0.14}, "ωB97M-V": {"core_hours": 116.06, "card_hours": 0.26}, "searches, and other runs": {"core_hours": 694.4, "card_hours": 0.27}}}